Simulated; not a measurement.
{"formula": "HfRh2", "space_group": "Pnma", "property": "electric field gradients and quadrupole couplings", "method": {"name": "r²SCAN", "program": "dft", "known_error": "In our tests on 74 crystals, 83 quadrupole couplings of various elements lay typically 10% from the measured ones, and within 25% four times in five, though small ones can be far off."}, "notes": ["The gradients are for atoms at rest. Vzz is the tensor's principal value of largest size. A coupling is the size of eQVzz/h, for the isotope's tabulated quadrupole moment Q (Stone, IAEA, INDC(NDS)-0833, 2021). A site's number counts its element's sites in the structure's order.", "Spin–orbit coupling is left out, which can move the gradients at and beside Hf. In our tests it moved some heavy elements' by next to nothing, and Bi's in Bi₂Se₃ by over half."], "caution": "Some of these results are doubtful; see the notes after them.", "values": {"sites": {"Hf": {"Vzz_1e21_V_per_m2": 3.79, "asymmetry": 0.23, "Vzz_axis": "towards a neighbouring Rh", "isotope": "177Hf", "quadrupole_coupling_size_MHz": 309, "highest_NQR_line_MHz": 65.8}, "Rh1": {"Vzz_1e21_V_per_m2": -7.9, "asymmetry": 0.08}, "Rh2": {"Vzz_1e21_V_per_m2": 6.57, "asymmetry": 0.5}}}, "structure": {"cell": {"a": 5.462, "b": 4.283, "c": 8.112}, "sites": [["Hf", "4c", 0.1844, 0.25, 0.1061], ["Rh", "4c", 0.0499, 0.25, 0.7738], ["Rh", "4c", 0.1702, 0.25, 0.4372]], "relaxed_in": "r²SCAN", "starting_structure": "a calculated one from the Open Quantum Materials Database"}, "ground_state": {"method": "r²SCAN", "program": "dft", "energy_above_hull_meV_per_atom": 19, "magnetic_order": "none"}, "notes_on_the_results": {"notes": ["At Rh1 and Rh2, a coarser mesh of k-points may change the gradient by up to a quarter, or by 0.04 × 10²¹ V/m² where it is small.", "The remaining notes are on the crystal's structure and ground state.", "Another structure of this formula, one from Alexandria in space group Cmmm, lies 13 meV per atom below the crystal."]}, "run_times": {"this_property": ["r²SCAN single point with electric field gradients, 2 runs (12 atoms): 12 s (480 k-points) and 21 s (972 k-points) on 16 vCPUs (Intel Xeon)."]}}